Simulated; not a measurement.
{"formula": "PaI2Br2", "space_group": "Cmmm", "property": "relaxed structure and formation energy", "method": {"name": "r²SCAN+rVV10", "program": "dft", "known_error": "On compounds of Pa to Cm in our tests, with or without rVV10, it missed over 50 measured formation enthalpies by 0.07 to 0.08 eV per atom and 147 volumes by 2.2% on average. Its competing phases and elements may have used any of our builds. Put on one zero, their energies agreed within 0.13 meV per atom in nine of ten, but about one magnetic run in fifty ended in another state."}, "notes": ["A learned potential took the relaxation's first steps, and DFT finished it. No distortion of lower symmetry was looked for, except any that an order of spins or orbitals brings, so the crystal may be unstable against one.", "In our tests the cohesive energies of Th to Cm missed by up to 1 eV per atom.", "A partly filled 5f shell has several states in r²SCAN, and a calculation can end in one that is up to 0.1 eV per atom above the lowest, with another gap and another ranking of the magnetic orders.", "The moments on protactinium are the spins alone, without the orbital moment, which opposes the spin and is usually as large or larger. The real moments on protactinium, and their order, may be quite different, or they may vanish.", "Protactinium has no stable isotope, so this crystal is radioactive.", "Its gap is called direct or indirect in the zone of the magnetic cell, which is twice as large as the crystal's primitive cell and folds its bands. r²SCAN puts the filled 5f levels of protactinium too high and the empty ones too low, so the real gap may be much wider than r²SCAN's, as it was by 1.5 to 2 eV in our tests of three dioxides.", "The calculation leaves out spin–orbit coupling, which may narrow its gap.", "r²SCAN+rVV10 can choose the wrong magnetic order, or give one to a crystal that really has none."], "values": {"formation_energy_eV_per_atom": -1.356, "cohesive_energy_eV_per_atom": 3.9, "band_gap_eV": 0.83, "gap_is_direct": false, "least_direct_gap_eV": 0.85, "density_g_per_cm3": 5.32, "volume_Å3_per_atom": 40.23, "magnetic_order": "antiferromagnetic", "kind_of_order_is_decided_in_this_method": true, "net_moment_μB_per_formula_unit": 0.0, "dimensions_of_bonding": 1, "is_polar": false, "nearest_neighbours_Å": {"Pa–Br": 2.7, "Pa–I": 3.11}, "neighbours": {"Pa": "2 Br at 2.70 Å (180° apart) and 4 I at 3.11 Å [PaBr₂I₄ octahedron, angles 87 to 93°]", "I": "2 Pa at 3.11 Å (93° apart)", "Br": "1 Pa at 2.70 Å"}}, "structure": {"cell": {"a": 9.224, "b": 9.664, "c": 4.513}, "sites": [["Pa", "2a", 0, 0, 0], ["I", "4j", 0, 0.2213, 0.5], ["Br", "4g", 0.2924, 0, 0]], "relaxed_in": "r²SCAN+rVV10", "before_relaxation": {"source": "a calculated one from the Alexandria database", "space_group": "Cmmm", "cell": {"a": 9.821, "b": 10.926, "c": 4.42}, "sites": [["Pa", "2a", 0, 0, 0], ["I", "4j", 0, 0.1999, 0.5], ["Br", "4g", 0.2748, 0, 0]]}}, "notes_on_the_results": {"notes": ["Through its 4 I and 2 Br, Pa shares edges with 2 Pa.", "The strongest bonds, judged by their lengths, form chains, and the shortest contact between those is Br–Br at 3.83 Å.", "The formation energy is relative to tetragonal Pa, solid I₂ and solid Br₂.", "No energy above the hull was calculated in this method.", "The gap can differ in other magnetic orders that lie close in energy.", "The f electrons can settle in several states here, and a plain start needn't reach the lowest. So after a first relaxation and search of the magnetic orders, the DFT code searched for it, on coarse settings and with no symmetry imposed. The r²SCAN+rVV10 structure and order were then found again, starting from that search's orbitals, which have less symmetry than the structure that is given, as the final ones may. A lower state may still exist, as in a larger cell. Each search of the orbitals was also tried with a negligible U, of 10⁻⁶ eV, which can change where it ends. The crystal isn't compared with competing phases, since their orbitals weren't searched in that way. The ground state wasn't run with spin–orbit coupling."]}, "run_times": {"relaxation_and_ground_state": ["The learned potential PET-MAD, first guess at the structure, which DFT may not use (5 atoms): 16 s on 4 vCPUs (AMD EPYC).", "r²SCAN+rVV10 single point, 14 runs: from 8 s (5 atoms, 48 k-points, spin-polarised) to 39 s (10 atoms, 60 k-points, spin-polarised, light settings) on 4 vCPUs, summing to 5.2 min.", "r²SCAN+rVV10 single point, 7 runs (spin-polarised, light settings): from 7 s (10 atoms, 4×4×4 k-mesh) to 22 s (20 atoms, 30 k-points) on 16 vCPUs (Intel Xeon), summing to 88 s.", "r²SCAN+rVV10 relaxation, 3 runs (spin-polarised): from 15 s (10 atoms, 96 k-points, 2 steps) to 16 s (5 atoms, 192 k-points, 5 steps) on 16 vCPUs (Intel Xeon), summing to 47 s.", "r²SCAN+rVV10 relaxation, 2 runs (5 atoms, spin-polarised): 10 s (48 k-points, 2 steps) and 14 s (45 k-points, 5 steps) on 4 vCPUs (Intel Xeon).", "r²SCAN+rVV10 search for the lowest filling of the orbitals, 6 runs (spin-polarised, light settings): from 18 s to 1.7 min (both of those: 5 atoms, 16 k-points) on 4 vCPUs (Intel Xeon), summing to 6.0 min.", "r²SCAN+rVV10 single point, 14 runs: from 20 s (5 atoms, 120 k-points, light settings) to 16 min (5 atoms, 120 k-points, spin-polarised) on 4 vCPUs (Intel Xeon), summing to 62 min.", "r²SCAN+rVV10 relaxation, 3 runs (spin-polarised): from 8.3 min (5 atoms, 200 k-points, 2 steps) to 17 min (10 atoms, 100 k-points, 2 steps) on 4 vCPUs (Intel Xeon), summing to 36 min.", "r²SCAN+rVV10 single point with band energies, 2 runs (10 atoms, 100 k-points, spin-polarised): 12 min (bands at 45 k-points) and 13 min (bands at 107 k-points) on 4 vCPUs (Intel Xeon).", "Together these used 9.5 vCPU-hours."]}}